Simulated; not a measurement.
{"formula": "BaSrTi2O6", "space_group": "P4/mmm", "property": "quasiparticle band gap", "method": {"name": "G₀W₀ from r²SCAN with the DFT code's correction for the incomplete basis, without phonons or spin–orbit coupling, but for the values that name the coupling", "program": "The DFT code, with the basis correction from", "known_error": "In our tests on 28 compounds of Ti, V or Cr, G₀W₀ from r²SCAN with the basis correction and the self-energy's diagonal alone missed 9 measured band gaps by 0.3 eV on average (by 6% in the median) and by 0.9 at worst, and was too wide in 7 and too narrow in 2. It lay from 0.27 eV below to 2.61 eV above the 19 measured optical gaps, which excitons can lower, and differed from them by 32% in the median. Spin–orbit coupling was included in 24 of those tests."}, "notes": ["For the gap with spin–orbit coupling, each band edge is moved as the coupling moves it in r²SCAN.", "Excitons absorb light below this gap: by some tens of meV in a covalent semiconductor, by up to several tenths of an eV in an oxide, and by 1 to 4 eV where molecular ions or separate groups, such as NO₂⁻ or VO₄³⁻, hold them."], "values": {"band_gap_eV": 3.32, "gap_type": "indirect", "valence_top_at": "M", "conduction_bottom_at": "Γ", "least_direct_gap_eV": 3.53, "least_direct_gap_at": "X", "numerical_error_eV": 0.25, "quasiparticle_weight_at_valence_top": 0.73, "quasiparticle_weight_at_conduction_bottom": 0.75, "gap_between_the_same_states_in_r²SCAN_eV": 2.21, "gap_between_the_same_states_with_bare_exchange_eV": 14.3, "band_gap_with_spin_orbit_eV": 3.3, "least_direct_gap_with_spin_orbit_eV": 3.53}, "measured": ["Measured on Ba0.5Sr0.5TiO3 (alloy, Pm-3m): optical gap 3.96 eV (film).", "Measured on Ba0.5Sr0.5TiO3 (alloy, Pm-3m): optical gap 3.2 eV (film, spin-coated at 8000 rpm on Si, annealed at 850 C, Tauc plot from reflectance).", "Measured on Ba0.5Sr0.5TiO3 (alloy, Pm-3m): optical gap 3.05 eV (film, spin-coated at 5500 rpm on Si, annealed at 850 C, Tauc plot from reflectance).", "Measured on BaSrTi2O6 (alloy, Pm-3m): smallest direct gap 3.96 eV (film, optical transmittance)."], "structure": {"cell": {"a": 3.951, "c": 7.899}, "sites": [["Ba", "1a", 0, 0, 0], ["Sr", "1b", 0, 0, 0.5], ["Ti", "2h", 0.5, 0.5, 0.2551], ["O", "1c", 0.5, 0.5, 0], ["O", "1d", 0.5, 0.5, 0.5], ["O", "4i", 0, 0.5, 0.2583]], "relaxed_in": "r²SCAN", "starting_structure": "a calculated one from the Alexandria database"}, "ground_state": {"method": "r²SCAN", "program": "dft", "energy_above_hull_meV_per_atom": 5, "band_gap_eV": 2.21, "magnetic_order": "none"}, "notes_on_the_results": {"notes": ["On 64 k-points, with the screening and the empty bands cut off at 100 eV, G₀W₀'s gap is an unconverged 3.31 eV between the final edge states. Extrapolating the mesh, from 32 and 64 points, changes that by +0.03 eV. The DFT code's own correction for the incomplete basis, taken from two further runs on that finer mesh, one without it and one with it and with the program's own choice of bands and screening cutoff, changes it by −0.02 eV. The numerical error is about ±0.25 eV, mostly from the basis. The basis's share of that error isn't measured for this crystal, but is taken as 40% of the correction, and at least 0.25 eV.", "The compact d levels of Ti converge very slowly with the basis in GW, so where they form a band edge, the gap rests on the DFT code's correction for that basis, and may be off by a few tenths of an eV. Its accuracy isn't established for Ti, where the error may be larger.", "Spin–orbit coupling changes r²SCAN's gap by under 0.02 eV.", "As is usual, this G₀W₀ takes only the self-energy's diagonal, and linearises the quasiparticle equation. The weights Z are from the runs without the basis correction.", "The DFT code gives the quasiparticle levels and their correction for the basis, and our own scripts extrapolate them in k-points and interpolate them onto a denser mesh of k-points."]}, "run_times": {"this_property": ["G₀W₀@r²SCAN quasiparticle energies with their ground state, 2 runs (10 atoms, 320 bands, 100 eV screening cutoff): 21 s (32 k-points) and 36 s (64 k-points) on 4 vCPUs (AMD EPYC).", "r²SCAN single point with band energies (10 atoms, 64 k-points, bands at 8 k-points): 8 s on 4 vCPUs (AMD EPYC).", "G₀W₀@r²SCAN quasiparticle energies without the basis correction, with their ground state (10 atoms, 64 k-points, 320 bands, 100 eV screening cutoff): 60 s on 4 vCPUs (Intel Xeon).", "G₀W₀@r²SCAN quasiparticle energies with the basis correction, with their ground state (10 atoms, 64 k-points, 232 bands, 100 eV screening cutoff): 66 s on 4 vCPUs (Intel Xeon).", "r²SCAN+SOC single point with band energies (10 atoms, 64 k-points, with a search for the band edges over many further k-points): 12 s on 16 vCPUs (AMD EPYC).", "Together these used 16 vCPU-minutes."]}}